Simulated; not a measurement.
{"formula": "YbSnI4", "space_group": "P2/m", "property": "orbital make-up of the electronic states", "method": {"name": "r²SCAN+rVV10, with Löwdin's projections of the states", "program": "our DFT code", "known_error": "In our tests on 61 crystals, our DFT code and VASP agreed within 0.05 eV on a centre and 1 point on a share nine times in ten, but another choice of orbitals often changes a share by 10 to 60% of itself, and typically moves a centre by 0.1 eV, or by 0.3 for an early metal's d and 0.7 for a metal's p."}, "notes": ["Our DFT code projects the states on free atoms' orbitals, made orthogonal by Löwdin's method, and our own script averages over energy, so counts and shares are approximate.", "A shell's centre is the mean energy of the middle 80% of its filled states, over all its element's atoms, and its marks are the means around their 10% and 90% points. Its count includes its share of the bonds, so a formally empty shell has one too.", "Energies are from the valence-band top, and states are counted down to −12 eV, or −17 for Yb 5d, Sn 5s, Sn 5p and I 5p. A shell may have gaps between its marks, so its centre is a mean and needn't be a level. Weight in a distant band can pull a mark far out, and the centre too.", "The shares of the highest filled and the lowest empty state are means over any states that are degenerate with them. Those within 0.3 eV can differ, since a flatter band nearby can outweigh that state.", "The rest of the states lies in shells that aren't named, such as most elements' outer s, or in no orbital, as between the atoms. Most metals' empty p shells aren't projected on, so their neighbours' counts and shares take in part of that weight.", "The d shell of Yb is wide enough to take in part of the neighbours' states, so its weight in the filled states can be too high.", "These states are calculated without spin–orbit coupling, which would split I 5p, Sn 5p and Yb 4f, and could mix or swap the make-up of the band edges.", "The remaining notes are on the crystal's structure and ground state.", "r²SCAN binds trivalent Yb too weakly, by about 0.6 eV for each Yb atom beyond its usual error, and divalent YbCl₂ by 0.4, in our tests against measurement.", "r²SCAN puts ytterbium's filled 4f states too high, so the real gap may be much wider than r²SCAN's.", "The ground state's two gaps alone don't show whether spin–orbit coupling has inverted the bands.", "With spin–orbit coupling a gap in r²SCAN+rVV10 is usually too narrow, unless the bands are inverted, so it needn't be nearer the real one than the gap without."], "values": {"filled_shells": {"Yb 5d": {"electrons_per_atom": 1.5, "centre_eV": null, "lower_mark_eV": null, "upper_mark_eV": -3.3}, "Yb 4f": {"electrons_per_atom": 13.9, "centre_eV": -0.07, "lower_mark_eV": -0.1, "upper_mark_eV": 0.0}, "Sn 5s": {"electrons_per_atom": 2.0, "centre_eV": -7.31, "lower_mark_eV": -9.5, "upper_mark_eV": -2.4}, "Sn 5p": {"electrons_per_atom": 1.7, "centre_eV": null, "lower_mark_eV": null, "upper_mark_eV": -4.0}, "I 5p": {"electrons_per_atom": 5.2, "centre_eV": -4.26, "lower_mark_eV": -5.5, "upper_mark_eV": -3.2}}, "shares_within_0.3_eV_of_the_valence_band_top_percent": {"Yb 4f": 99}, "shares_within_0.3_eV_of_the_conduction_band_bottom_percent": {"Sn 5p": 69, "I 5p": 15, "Yb 4f": 2, "Yb 5d": 1, "the rest": 12}, "shares_of_the_highest_filled_state_percent": {"Yb 4f": 98, "I 5p": 2}, "shares_of_the_lowest_empty_state_percent": {"Sn 5p": 67, "I 5p": 12, "Yb 4f": 7, "the rest": 13}}, "structure": {"cell": {"a": 6.968, "b": 4.436, "c": 7.77, "beta": 90.44}, "sites": [["Yb", "1a", 0, 0, 0], ["Sn", "1f", 0, 0.5, 0.5], ["I", "2m", 0.2616, 0, 0.3255], ["I", "2n", 0.2566, 0.5, 0.8407]], "relaxed_in": "r²SCAN+rVV10", "starting_structure": "a calculated one from the Open Quantum Materials Database"}, "ground_state": {"method": "r²SCAN+rVV10", "program": "our DFT code", "energy_above_hull_meV_per_atom": 0, "magnetic_order": "none"}, "notes_on_the_results": {"notes": ["Part of Yb 5d lies far down, among the s bands, which pull its lower mark down to −14.4 eV, and can pull its centre too, which comes out at −6.99 eV, so neither is given as a value.", "Part of Sn 5p lies far down, among the s bands, which pull its lower mark down to −12.7 eV, and can pull its centre too, which comes out at −5.64 eV, so neither is given as a value."]}, "run_times": {"this_property": ["Our DFT code, r²SCAN+rVV10 single point with density of states (6 atoms, 140 k-points, 728-point k-mesh for the density of states): 51 s on 16 vCPUs (Intel Xeon)."]}}